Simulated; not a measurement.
{"formula": "Ti4ZnN2", "space_group": "Cmcm", "property": "surface energy and work function", "of": {"face": "(0 1 0)", "terminations": ["2 Ti, with Ti at 0.87 Å beneath it as cut", "Ti, with Zn at 0.28 Å beneath it as cut"]}, "method": {"name": "r²SCAN on a slab", "program": "dft", "known_error": "In our r²SCAN tests, work functions were 0.2 eV too low on average and up to 0.7 (37 faces of 16 crystals), and five elements' mean surface energies within 21% of measurement; compounds' are untested."}, "notes": ["The surface stress is rough: in our test on one face of a metal, it went from 0.8 to 1.9 N/m with the mesh and the thickness.", "The cut breaks 30.1 Ti–Ti (2.89 to 3.22 Å), 18.1 Ti–Zn (2.54 to 2.93 Å) and 12.1 Ti–N (2.17 Å) bonds per nm², for the two new faces together.", "The slab's two sides differ, so its energy and stress are their means, and any pair of numbers is in the order of the terminations.", "The slab is bare and stoichiometric. A learned potential (PET-OMat) chose its cut and starting positions, from which r²SCAN relaxed it, with its middle held. A reconstruction may have been missed, and no other thickness was tried."], "values": {"mean_surface_energy_J_per_m2": 2.66, "work_function_eV": [3.82, 3.48], "mean_tensile_surface_stress_averaged_over_directions_N_per_m": 1.2, "outer_atoms_move_out_from_slab_middle_A": [{"Ti": -0.2}, {"Ti": -0.12}]}, "structure": {"cell": {"a": 3.081, "b": 10.35, "c": 10.769}, "sites": [["Ti", "4a", 0, 0, 0], ["Ti", "4c", 0, 0.4157, 0.25], ["Ti", "8f", 0, 0.2579, 0.6036], ["Zn", "4c", 0, 0.1111, 0.25], ["N", "8f", 0, 0.3663, 0.0603]], "relaxed_in": "r²SCAN", "starting_structure": "a calculated one from the Alexandria database", "slab": {"atoms": 28, "thickness_A": 10.3, "surface_cell": {"a": 3.08, "b": 10.77, "gamma": 90.0}}}, "ground_state": {"method": "r²SCAN", "program": "dft", "energy_above_hull_meV_per_atom": 16, "magnetic_order": "none"}, "notes_on_the_results": {"notes": ["Another cut of this face gives 2.45 J/m²."]}, "run_times": {"this_property": ["The learned potential PET-OMat, first guess at the structure, which DFT may not use (14 atoms): 8 s on 4 vCPUs (AMD EPYC).", "The learned potential PET-OMat, screening and relaxations of candidate slabs, 3 runs (at most 112 atoms): from 37 s (1 face) to 4.4 min (13 faces) on 16 vCPUs, summing to 6.0 min.", "r²SCAN relaxation in a fixed cell (70 atoms, 24 k-points, cell with vacuum, 5 steps): 91 s on 16 vCPUs (AMD EPYC).", "r²SCAN relaxation in a fixed cell (14 atoms, 84 k-points, cell with vacuum, 6 steps): 1.9 min on 4 vCPUs (Intel Xeon 6975P-C).", "r²SCAN single point (70 atoms, 48 k-points, cell with vacuum): 5 s on one H100 GPU.", "r²SCAN single point, 3 runs (14 atoms): from 21 s (1,386 k-points) to 65 s (1,392 k-points) on 16 vCPUs, summing to 2.4 min.", "r²SCAN relaxation in a fixed cell, 2 runs (cell with vacuum): 47 s (56 atoms, 24 k-points, 6 steps) and 77 s (28 atoms, 48 k-points, 5 steps) on 16 vCPUs.", "r²SCAN single point, 4 runs: from 46 s (14 atoms, 1,404 k-points) to 92 s (28 atoms, 702 k-points) on 16 vCPUs (Intel Xeon), summing to 4.2 min.", "Together these used 4.4 vCPU-hours and 5 s of an H100.", "These runs were for 4 cuts of its faces together."]}}